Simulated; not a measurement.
{"formula": "Y2HfFe9", "space_group": "R-3m", "property": "relaxed structure and formation energy", "method": {"name": "r²SCAN", "program": "dft", "known_error": "On magnetic metals in our tests, it missed measured formation enthalpies by 0.08 eV per atom and volumes by 2% on average. Its competing phases and elements may have used any of our builds. Put on one zero, their energies agreed within 0.13 meV per atom in nine of ten, but about one magnetic run in fifty ended in another state."}, "notes": ["A learned potential took the relaxation's first steps, and DFT finished it. No distortion of lower symmetry was looked for, except any that an order of spins or orbitals brings, so the crystal may be unstable against one.", "The values with spin–orbit coupling rest on a further run, with no atom moved and the spins started along c. All the others leave it out.", "The hull is built from a list of measured and predicted phases of these elements, in the same method. Most of those were relaxed by a learned potential and then loosely by DFT, which in a few left the potential's cell as it was.", "In our tests the cohesive energies of 22 transition metals missed by 0.4 eV per atom on average, and a compound carries its elements' errors in proportion.", "The states at the Fermi level are averaged over about 0.1 eV.", "A label such as Fe1 counts that element's sites, in the structure's order.", "The formation energy is relative to hcp Y (ferromagnetic in r²SCAN, unlike the real metal; the moments lower that metal by about 40 meV per Y atom), hcp Hf and ferromagnetic bcc Fe.", "Our list of phases has no other structure of this formula, so none was compared.", "r²SCAN puts the magnetic metals Cr, Fe and Co too low in energy beside many of their compounds, so one that has been made can seem unstable, most of all where that element is among its competing phases. In our tests, the formation energies of CoSb, Co₂P, Zr₂Co, HfCo₂, FeGe, FeSi and Cr₃Si lay about 0.1 to 0.2 eV per atom above measured ones, but those of Pt's alloys with Cr or Fe (CrPt₃, FePt, FePt₃ and Fe₃Pt) lay about as far below.", "r²SCAN can give a metal moments that are too large, or that the real one lacks, and can choose the wrong order."], "structure": {"cell": {"a": 5.074, "c": 24.423}, "sites": [["Y", "6c", 0, 0, 0.1414], ["Hf", "3a", 0, 0, 0], ["Fe", "3b", 0, 0, 0.5], ["Fe", "6c", 0, 0, 0.3327], ["Fe", "18h", 0.166, 0.834, 0.413]], "relaxed_in": "r²SCAN", "before_relaxation": {"source": "a guess, made by putting other elements into a known structure and scaling its cell", "space_group": "R-3m", "cell": {"a": 5.017, "c": 24.223}, "sites": [["Y", "6c", 0, 0, 0.1423], ["Hf", "3a", 0, 0, 0], ["Fe", "3b", 0, 0, 0.5], ["Fe", "6c", 0, 0, 0.3324], ["Fe", "18h", 0.1658, 0.8342, 0.4158]]}}, "values": {"formation_energy_eV_per_atom": 0.018, "energy_above_hull_meV_per_atom": 95, "cohesive_energy_eV_per_atom": 4.7, "band_gap_eV": 0.0, "states_at_fermi_level_per_eV_per_atom": 0.6, "unenhanced_sommerfeld_coefficient_mJ_per_K2_per_mol_of_atoms": 1.41, "density_g_per_cm3": 7.86, "volume_Å3_per_atom": 15.13, "magnetic_order": "ferrimagnetic", "kind_of_order_is_decided_in_this_method": true, "net_moment_μB_per_formula_unit": 19.09, "formation_energy_with_spin_orbit_eV_per_atom": 0.018, "band_gap_with_spin_orbit_eV": 0.0, "states_at_fermi_level_with_spin_orbit_per_eV_per_atom": 0.6, "dimensions_of_bonding": 3, "is_polar": false, "nearest_neighbours_Å": {"Fe–Fe": 2.43, "Hf–Fe": 2.93, "Y–Fe": 2.95}, "neighbours": {"Y": "12 Fe (6 at 2.95, 3 at 2.99 and 3 at 3.11 Å), 3 Y at 3.18 Å and 1 Hf at 3.45 Å", "Hf": "18 Fe (6 at 2.93 and 12 at 3.20 Å) and 2 Y at 3.45 Å", "Fe1": "6 Fe at 2.58 Å and 6 Y at 2.99 Å [icosahedron]", "Fe2": "9 Fe (3 at 2.43, 3 at 2.44 and 3 at 2.93 Å) and 3 Hf at 2.93 Å", "Fe3": "7 Fe at 2.43 to 2.58 Å, 3 Y (2 at 2.95 and 1 at 3.11 Å) and 2 Hf at 3.20 Å [icosahedron]"}, "lowest_mixture_of_other_formulas": [{"formula": "Y6Fe23", "space_group": "Fm-3m", "share_of_atoms": 0.736, "formation_energy_eV_per_atom": -0.017, "structure_is_from": "the Materials Project"}, {"formula": "HfFe2", "space_group": "Fd-3m", "share_of_atoms": 0.25, "formation_energy_eV_per_atom": -0.256, "structure_is_from": "the Materials Project"}, {"formula": "Y", "share_of_atoms": 0.015}], "energy_above_that_mixture_meV_per_atom": 95}, "run_times": {"relaxation_and_ground_state": ["The learned potential PET-OMat, first guess at the structure, which DFT may not use (12 atoms): 8 s on 4 vCPUs (Intel Xeon).", "r²SCAN single point, 2 runs (12 atoms, spin-polarised): 32 s (64 k-points) and 47 s (196 k-points, light settings) on 4 vCPUs (Intel Xeon).", "r²SCAN relaxation, 4 runs (12 atoms, spin-polarised): from 14 s (242 k-points, 4 steps) to 35 s (242 k-points, 8 steps) on 16 vCPUs (AMD EPYC), summing to 89 s.", "r²SCAN single point, 8 runs (12 atoms, 196 k-points, light settings): from 14 s to 36 s (spin-polarised) on 4 vCPUs, summing to 3.3 min.", "r²SCAN single point, 9 runs (spin-polarised): from 14 s (12 atoms, 500 k-points) to 39 s (24 atoms, 98 k-points, light settings) on 16 vCPUs, summing to 3.2 min.", "r²SCAN single point with band energies (12 atoms, 500 k-points, bands at 150 k-points, spin-polarised): 26 s on 16 vCPUs (AMD EPYC).", "r²SCAN single point with density of states (12 atoms, 108 k-points, 864-point k-mesh for the density of states, spin-polarised): 12 s on 16 vCPUs (AMD EPYC).", "r²SCAN+SOC single point with density of states (12 atoms, 108 k-points, 864-point k-mesh for the density of states): 44 s on 16 vCPUs (AMD EPYC).", "Together these used 1.9 vCPU-hours."]}}